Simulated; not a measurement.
{"formula": "Rb3CdFe2F9", "space_group": "C2", "property": "refractive index and optical absorption", "method": {"name": "r²SCAN+U by independent particles, moved to HSE06's gap, without excitons, local fields, phonons or spin–orbit coupling", "program": "dft", "known_error": "We have no test on magnets, and in our tests on 54 other crystals with direct gaps over 1.2 eV, it missed the refractive index measured below the gap by 3% on average."}, "notes": ["In a magnet one shift for all transitions is crude, and those within an ion's own shell, which colour many such crystals, are missing.", "The onsets share the error of HSE06's gap. In our tests on 44 magnetic insulators of 3d metals, HSE06 missed the measured gap, mostly an edge of absorption, by 0.7 eV on average, and was usually too wide.", "The remaining notes are on the crystal's structure and ground state.", "In our tests on five chlorides and bromides, the gap in r²SCAN with a U was up to 1.5 eV too narrow. We have tested no fluoride, whose gap may be several eV too narrow.", "r²SCAN+U can choose the wrong magnetic order, or give one to a crystal that really has none.", "With a U, an order of the d orbitals can distort a crystal far more than it really does."], "values": {"refractive_index_at_long_wavelengths": 1.53, "electronic_permittivity": 2.35, "refractive_index_at_589_nm": 1.55, "birefringence_at_long_wavelengths": 0.002, "birefringence_at_589_nm": 0.002, "abbe_number": 65, "onset_of_direct_absorption_at_1_per_μm_eV": 5.44, "onset_above_band_gap_eV": 2.37, "onset_of_direct_absorption_at_10_per_μm_eV": 6.4, "direct_absorption_at_589_nm_per_μm": 0, "efficiency_of_an_ideal_solar_cell_0.5_μm_thick_by_direct_absorption_percent": 0.0}, "structure": {"cell": {"a": 10.463, "b": 5.99, "c": 7.364, "beta": 90.65}, "sites": [["Rb", "2a", 0, 0, 0], ["Rb", "4c", 0.1659, 0.4927, 0.3326], ["Cd", "2b", 0, 0.9913, 0.5], ["Fe", "4c", 0.1672, 0.496, 0.8417], ["F", "2a", 0, 0.5024, 0], ["F", "4c", 0.0867, 0.2482, 0.6758], ["F", "4c", 0.0889, 0.7293, 0.6772], ["F", "4c", 0.1701, 0.9913, 0.325], ["F", "4c", 0.2483, 0.26, 0.9997]], "relaxed_in": "r²SCAN+U (U = 2.5 eV on Fe)", "starting_structure": "a calculated one from the Alexandria database"}, "ground_state": {"method": "r²SCAN+U", "program": "dft", "energy_above_hull_meV_per_atom": 1, "magnetic_order": "antiferromagnetic"}, "notes_on_the_results": {"notes": ["Every transition is moved up by 0.59 eV, which makes the least direct gap 3.10 eV, as in HSE06. The band gap in HSE06 is 3.08 eV, and without phonons nothing is absorbed between the two.", "The transition across r²SCAN+U's least direct gap, at Γ, is forbidden or nearly so: its Kane energy 2|p|²/m is under 0.01 eV. No transition at that point up to 3.0 eV higher has a mean Kane energy of 1 eV.", "Direct absorption that is under 1 per μm, but can still matter in a thick piece, begins at the least direct gap of 3.10 eV.", "Some polarisation reaches 1 per μm at 5.33 eV, and at 5.69 eV all of them do, a spread of 0.36 eV. The first polarisation lies at 4° from a and the last nearly perpendicular to the ab plane, 87° apart.", "Up to 10 eV, the mean ε₂, smoothed by 0.1 eV, has a peak of 1.3 at 8.7 eV.", "Sunlight (AM1.5G) offers 1.5 mA/cm² above the band gap of 3.08 eV, of which a film 500 nm thick on a mirror, with no reflection at its front, absorbs 0.0. With only the radiative loss of a perfect absorber with that gap, a film's efficiency would be 0.0%.", "The remaining notes are on the crystal's structure and ground state.", "The crystal's relaxation began in space group P-3m1 with 15 atoms in the primitive cell, and didn't keep that symmetry."]}, "run_times": {"this_property": ["HSE06 single point with band energies (15 atoms, 36 k-points, bands at 5 k-points, spin-polarised): 2.0 min on 16 vCPUs (Intel Xeon).", "r²SCAN+U single point with independent-particle optics (15 atoms, 180 k-points, 90-point k-mesh for the optics, 130 bands, k·p interpolation between the k-points, spin-polarised): 3.7 min on 16 vCPUs (Intel Xeon).", "r²SCAN+U single point with independent-particle optics (15 atoms, 180 k-points, 1 k-point for the optics, 35 empty bands, spin-polarised): 4.6 min on 16 vCPUs (Intel Xeon).", "Together these used 2.8 vCPU-hours."]}}